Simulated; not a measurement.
{"formula": "K2PtC2", "space_group": "P-3m1", "property": "orbital make-up of the electronic states", "method": {"name": "r²SCAN, with Löwdin's projections of the states", "program": "our DFT code", "known_error": "In our tests on 61 crystals, our DFT code and VASP agreed within 0.05 eV on a centre and 1 point on a share nine times in ten, but another choice of orbitals often changes a share by 10 to 60% of itself, and typically moves a centre by 0.1 eV, or by 0.3 for an early metal's d and 0.7 for a metal's p."}, "notes": ["Our DFT code projects the states on free atoms' orbitals, made orthogonal by Löwdin's method, and our own script averages over energy, so counts and shares are approximate.", "A shell's centre is the mean energy of the middle 80% of its filled states, over all its element's atoms, and its marks are the means around their 10% and 90% points. Its count includes its share of the bonds, so a formally empty shell has one too.", "Energies are from the valence-band top, and states are counted down to −12 eV, or −17 for K 3p and C 2p. A shell may have gaps between its marks, so its centre is a mean and needn't be a level. Weight in a distant band can pull a mark far out, and the centre too.", "The shares of the highest filled and the lowest empty state are means over any states that are degenerate with them. Those within 0.3 eV can differ, since a flatter band nearby can outweigh that state.", "These states are calculated without spin–orbit coupling, which would split Pt 5d.", "The remaining notes are on the crystal's structure and ground state.", "In an intermetallic compound, boride, carbide or silicide of a transition metal, the gap in r²SCAN can be too wide as well as too narrow.", "With spin–orbit coupling a gap in r²SCAN is usually too narrow, so it needn't be nearer the real one than the gap without."], "caution": "Some of these results are doubtful; see the notes after them.", "structure": {"cell": {"a": 5.131, "c": 5.202}, "sites": [["K", "2d", "1/3", "2/3", 0.2784], ["Pt", "1a", 0, 0, 0], ["C", "2c", 0, 0, 0.3783]], "relaxed_in": "r²SCAN", "starting_structure": "a calculated one from the Materials Project"}, "values": {"filled_shells": {"K 3p": {"electrons_per_atom": 6.0, "centre_eV": -14.3, "lower_mark_eV": -14.6, "upper_mark_eV": -14.1}, "Pt 5d": {"electrons_per_atom": 9.0, "centre_eV": -1.98, "lower_mark_eV": -4.8, "upper_mark_eV": -0.9}, "C 2p": {"electrons_per_atom": 3.3, "centre_eV": -3.9, "lower_mark_eV": -9.7, "upper_mark_eV": -1.0}}, "shares_within_0.3_eV_of_the_valence_band_top_percent": {"Pt 5d": 58, "C 2p": 39, "the rest": 3}, "shares_within_0.3_eV_of_the_conduction_band_bottom_percent": {"C 2p": 36, "Pt 5d": 3, "the rest": 60}, "shares_of_the_highest_filled_state_percent": {"Pt 5d": 60, "C 2p": 39, "the rest": 1}, "shares_of_the_lowest_empty_state_percent": {"C 2p": 36, "the rest": 64}}, "ground_state": {"method": "r²SCAN", "program": "our DFT code", "energy_above_hull_meV_per_atom": 0, "magnetic_order": "none"}, "notes_on_the_results": {"notes": ["The highest energy at which K 3p holds most of the states is −13.82 eV, and the next band begins 4.95 eV above that.", "The rest of the states lies in shells that aren't named, such as most elements' outer s, or in no orbital, as between the atoms. At the conduction-band bottom it is so large that the named shells are a poor description. Most metals' empty p shells aren't projected on, so their neighbours' counts and shares take in part of that weight."]}, "run_times": {"this_property": ["Our DFT code, r²SCAN single point with density of states (5 atoms, 180 k-points, 1,859-point k-mesh for the density of states): 14 s on 4 vCPUs (AMD EPYC)."]}}